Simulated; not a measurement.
{"series": "Core levels after adsorption of SiH2I2 on the bare (100) faces of group IV", "what_changes": "the crystal", "about": "These values are gathered from the members' own records, and the series may have further members that aren't given here. A pair of members is compared in the methods that have both. The methods disagree on it if two put it in opposite orders, each by more than any stated margin, and it's otherwise too close to tell if one is within that margin. Signs are counted likewise. A percentage is null where the mean size is within the margin. Agreement between methods doesn't show that they're right.", "quantities": [{"quantity": "Si 2p3/2 binding energy from the clean face's vacuum level, in eV", "methods_and_checks": ["Plane-wave PAW DFT in VASP 6.6.1, as the difference of total energies with and without a core hole, corrected on a surface for the hole's periodic images. Each functional takes the same structure, which r²SCAN+rVV10 in our DFT code relaxed, mostly from a learned potential's proposal. Each element's binding energies are tied to one measured line, so the functionals' agreement on their size shows little, and it's their changes between members that test them. The runs have a frozen core, and on our test molecules r²SCAN's 2p shifts of Al, Si, P and S were on average 6 to 7% larger than all-electron PySCF's, by up to 0.6 eV, and some metals' were off by as large a share or more. A small shift whose initial- and final-state parts nearly cancel can be off by a larger one. A member with unlike atoms of an element gives the sort that its note names. Unless the quantity names an element, that atom can be of another element from one member to the next, as the one that binds comes first. Outside metals each face has its own zero, its vacuum level, so a change of binding energy between faces includes that of their potentials, and spectra wouldn't show it as it stands. Members can differ in their site and coverage, and their own records have the known errors."], "members": [{"member": "bare Si(100), with buckled dimers (p(2×2))", "note": "2p3/2 of Si in SiH2I2, bonded to 2 H and 2 I; its own record has a doubt; its sort is unchecked against measurements. Its energy was slow to settle, probably as electrons drifted into a level that the hole pulls down, so every functional's value may include some or all of that transfer.", "HSE06": 107.03, "PBEsol": 106.73}, {"member": "bare Si₀.₅Ge₀.₅(100), with buckled dimers (p(2×2))", "note": "2p3/2 of Si in SiH2I2, bonded to 2 H and 2 I; its own record has a doubt; its sort is unchecked against measurements. Its energy was slow to settle, probably as electrons drifted into a level that the hole pulls down, so every functional's value may include some or all of that transfer.", "HSE06": 106.94, "PBEsol": 106.64}]}, {"quantity": "shift from free SiH2I2's Si bonded to 2 H and 2 I, in eV", "methods_and_checks": ["Plane-wave PAW DFT in VASP 6.6.1, as the difference of total energies with and without a core hole, corrected on a surface for the hole's periodic images. Each functional takes the same structure, which r²SCAN+rVV10 in our DFT code relaxed, mostly from a learned potential's proposal. Each element's binding energies are tied to one measured line, so the functionals' agreement on their size shows little, and it's their changes between members that test them. The runs have a frozen core, and on our test molecules r²SCAN's 2p shifts of Al, Si, P and S were on average 6 to 7% larger than all-electron PySCF's, by up to 0.6 eV, and some metals' were off by as large a share or more. A small shift whose initial- and final-state parts nearly cancel can be off by a larger one. A member with unlike atoms of an element gives the sort that its note names. Unless the quantity names an element, that atom can be of another element from one member to the next, as the one that binds comes first. Outside metals each face has its own zero, its vacuum level, so a change of binding energy between faces includes that of their potentials, and spectra wouldn't show it as it stands. Members can differ in their site and coverage, and their own records have the known errors."], "members": [{"member": "bare Si(100), with buckled dimers (p(2×2))", "note": "2p3/2 of Si in SiH2I2, bonded to 2 H and 2 I; counted from free SiH2I2's Si bonded to 2 H and 2 I; its own record has a doubt; its sort is unchecked against measurements. Its energy was slow to settle, probably as electrons drifted into a level that the hole pulls down, so every functional's value may include some or all of that transfer.", "HSE06": -1.04, "PBEsol": -1.24}, {"member": "bare Si₀.₅Ge₀.₅(100), with buckled dimers (p(2×2))", "note": "2p3/2 of Si in SiH2I2, bonded to 2 H and 2 I; counted from free SiH2I2's Si bonded to 2 H and 2 I; its own record has a doubt; its sort is unchecked against measurements. Its energy was slow to settle, probably as electrons drifted into a level that the hole pulls down, so every functional's value may include some or all of that transfer.", "HSE06": -1.13, "PBEsol": -1.33}]}, {"quantity": "I 3d5/2 binding energy from the clean face's vacuum level, in eV", "methods_and_checks": ["Plane-wave PAW DFT in VASP 6.6.1, as the difference of total energies with and without a core hole, corrected on a surface for the hole's periodic images. Each functional takes the same structure, which r²SCAN+rVV10 in our DFT code relaxed, mostly from a learned potential's proposal. Each element's binding energies are tied to one measured line, so the functionals' agreement on their size shows little, and it's their changes between members that test them. The runs have a frozen core, and on our test molecules r²SCAN's 2p shifts of Al, Si, P and S were on average 6 to 7% larger than all-electron PySCF's, by up to 0.6 eV, and some metals' were off by as large a share or more. A small shift whose initial- and final-state parts nearly cancel can be off by a larger one. A member with unlike atoms of an element gives the sort that its note names. Unless the quantity names an element, that atom can be of another element from one member to the next, as the one that binds comes first. Outside metals each face has its own zero, its vacuum level, so a change of binding energy between faces includes that of their potentials, and spectra wouldn't show it as it stands. Members can differ in their site and coverage, and their own records have the known errors."], "members": [{"member": "bare Si(100), with buckled dimers (p(2×2))", "note": "3d5/2 of I in SiH2I2, bonded to Si, and to Si of the surface; its sort is unchecked against measurements", "r²SCAN": 626.04, "HSE06": 626.03, "PBEsol": 625.89}, {"member": "bare Si₀.₅Ge₀.₅(100), with buckled dimers (p(2×2))", "note": "3d5/2 of I in SiH2I2, bonded to Si, and to Si of the surface; its sort is unchecked against measurements", "r²SCAN": 625.9, "HSE06": 625.88, "PBEsol": 625.74}], "agreement": {"margin": 0.1, "all methods": {"on_each_member's_sign": {"agree": 2, "disagree": 0}, "on_each_pair's_order": {"agree": 1, "disagree": 0}}, "HSE06 against r²SCAN": {"on_each_member's_sign": {"agree": 2, "disagree": 0}, "on_each_pair's_order": {"agree": 1, "disagree": 0}, "mean_difference": -0.015, "mean_absolute_difference_as_percent_of_the_mean_size": 0.0, "mean_absolute_difference_in_changes_between_members_as_percent_of_their_mean_size": 7.1}, "PBEsol against r²SCAN": {"on_each_member's_sign": {"agree": 2, "disagree": 0}, "on_each_pair's_order": {"agree": 1, "disagree": 0}, "mean_difference": -0.155, "mean_absolute_difference_as_percent_of_the_mean_size": 0.0, "mean_absolute_difference_in_changes_between_members_as_percent_of_their_mean_size": 7.1}}}, {"quantity": "shift from free SiH2I2's I bonded to Si, in eV", "methods_and_checks": ["Plane-wave PAW DFT in VASP 6.6.1, as the difference of total energies with and without a core hole, corrected on a surface for the hole's periodic images. Each functional takes the same structure, which r²SCAN+rVV10 in our DFT code relaxed, mostly from a learned potential's proposal. Each element's binding energies are tied to one measured line, so the functionals' agreement on their size shows little, and it's their changes between members that test them. The runs have a frozen core, and on our test molecules r²SCAN's 2p shifts of Al, Si, P and S were on average 6 to 7% larger than all-electron PySCF's, by up to 0.6 eV, and some metals' were off by as large a share or more. A small shift whose initial- and final-state parts nearly cancel can be off by a larger one. A member with unlike atoms of an element gives the sort that its note names. Unless the quantity names an element, that atom can be of another element from one member to the next, as the one that binds comes first. Outside metals each face has its own zero, its vacuum level, so a change of binding energy between faces includes that of their potentials, and spectra wouldn't show it as it stands. Members can differ in their site and coverage, and their own records have the known errors."], "members": [{"member": "bare Si(100), with buckled dimers (p(2×2))", "note": "3d5/2 of I in SiH2I2, bonded to Si, and to Si of the surface; counted from free SiH2I2's I bonded to Si; its sort is unchecked against measurements", "r²SCAN": -0.6, "HSE06": -0.62, "PBEsol": -0.76}, {"member": "bare Si₀.₅Ge₀.₅(100), with buckled dimers (p(2×2))", "note": "3d5/2 of I in SiH2I2, bonded to Si, and to Si of the surface; counted from free SiH2I2's I bonded to Si; its sort is unchecked against measurements", "r²SCAN": -0.74, "HSE06": -0.77, "PBEsol": -0.91}], "agreement": {"margin": 0.1, "all methods": {"on_each_member's_sign": {"agree": 2, "disagree": 0}, "on_each_pair's_order": {"agree": 1, "disagree": 0}}, "HSE06 against r²SCAN": {"on_each_member's_sign": {"agree": 2, "disagree": 0}, "on_each_pair's_order": {"agree": 1, "disagree": 0}, "mean_difference": -0.025, "mean_absolute_difference_as_percent_of_the_mean_size": 3.7, "mean_absolute_difference_in_changes_between_members_as_percent_of_their_mean_size": 7.1}, "PBEsol against r²SCAN": {"on_each_member's_sign": {"agree": 2, "disagree": 0}, "on_each_pair's_order": {"agree": 1, "disagree": 0}, "mean_difference": -0.165, "mean_absolute_difference_as_percent_of_the_mean_size": 24.6, "mean_absolute_difference_in_changes_between_members_as_percent_of_their_mean_size": 7.1}}}, {"quantity": "shift from the substrate's own line, of a surface atom that the species has changed, in eV", "methods_and_checks": ["Plane-wave PAW DFT in VASP 6.6.1, as the difference of total energies with and without a core hole, corrected on a surface for the hole's periodic images. Each functional takes the same structure, which r²SCAN+rVV10 in our DFT code relaxed, mostly from a learned potential's proposal. Each element's binding energies are tied to one measured line, so the functionals' agreement on their size shows little, and it's their changes between members that test them. The runs have a frozen core, and on our test molecules r²SCAN's 2p shifts of Al, Si, P and S were on average 6 to 7% larger than all-electron PySCF's, by up to 0.6 eV, and some metals' were off by as large a share or more. A small shift whose initial- and final-state parts nearly cancel can be off by a larger one. A member with unlike atoms of an element gives the sort that its note names. Unless the quantity names an element, that atom can be of another element from one member to the next, as the one that binds comes first. Outside metals each face has its own zero, its vacuum level, so a change of binding energy between faces includes that of their potentials, and spectra wouldn't show it as it stands. Members can differ in their site and coverage, and their own records have the known errors."], "members": [{"member": "bare Si(100), with buckled dimers (p(2×2))", "note": "2p3/2 of surface Si bonded to 3 Si, and to I of the species; its sort is unchecked against measurements", "r²SCAN": 0.6, "HSE06": 0.71, "PBEsol": 0.54}, {"member": "bare Si₀.₅Ge₀.₅(100), with buckled dimers (p(2×2))", "note": "2p3/2 of surface Si bonded to Si and 2 Ge, and to I of the species; its sort is unchecked against measurements", "r²SCAN": 0.47, "HSE06": 0.6, "PBEsol": 0.42}], "agreement": {"margin": 0.1, "all methods": {"on_each_member's_sign": {"agree": 2, "disagree": 0}, "on_each_pair's_order": {"agree": 1, "disagree": 0}}, "HSE06 against r²SCAN": {"on_each_member's_sign": {"agree": 2, "disagree": 0}, "on_each_pair's_order": {"agree": 1, "disagree": 0}, "mean_difference": 0.12, "mean_absolute_difference_as_percent_of_the_mean_size": 22.4, "mean_absolute_difference_in_changes_between_members_as_percent_of_their_mean_size": 15.4}, "PBEsol against r²SCAN": {"on_each_member's_sign": {"agree": 2, "disagree": 0}, "on_each_pair's_order": {"agree": 1, "disagree": 0}, "mean_difference": -0.055, "mean_absolute_difference_as_percent_of_the_mean_size": 10.3, "mean_absolute_difference_in_changes_between_members_as_percent_of_their_mean_size": 7.7}}}]}